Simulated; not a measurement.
{"formula": "La2Cu3GaAl4", "space_group": "P-4m2", "property": "relaxed structure and formation energy", "method": {"name": "r²SCAN", "program": "dft", "known_error": "On alloys and other crystals with few anions or none in our tests, it missed measured formation enthalpies by 0.05 eV per atom and volumes by 1.5% on average. Its competing phases and elements may have used any of our builds. Put on one zero, their energies agreed within 0.13 meV per atom in nine of ten, but about one magnetic run in fifty ended in another state."}, "notes": ["A learned potential took the relaxation's first steps, and DFT finished it. No distortion of lower symmetry was looked for, except any that an order of spins or orbitals brings, so the crystal may be unstable against one.", "The hull is built from a list of measured and predicted phases of these elements, in the same method. Most of those were relaxed by a learned potential and then loosely by DFT, which in a few left the potential's cell as it was.", "In our tests the cohesive energies of 22 transition metals missed by 0.4 eV per atom on average, and a compound carries its elements' errors in proportion.", "The states at the Fermi level are averaged over about 0.1 eV.", "A label such as Cu1 counts that element's sites, in the structure's order.", "The formation energy is relative to double hcp La, fcc Cu, α-Ga and fcc Al.", "Our list of phases has no other structure of this formula, so none was compared."], "structure": {"cell": {"a": 4.278, "c": 10.39}, "sites": [["La", "2g", 0, 0.5, 0.2506], ["Cu", "1a", 0, 0, 0], ["Cu", "2g", 0, 0.5, 0.6265], ["Ga", "1b", 0.5, 0.5, 0], ["Al", "1c", 0.5, 0.5, 0.5], ["Al", "1d", 0, 0, 0.5], ["Al", "2g", 0, 0.5, 0.8633]], "relaxed_in": "r²SCAN", "before_relaxation": {"source": "a calculated one from the Alexandria database", "space_group": "P-4m2", "cell": {"a": 4.32, "c": 10.324}, "sites": [["La", "2g", 0, 0.5, 0.2494], ["Cu", "1a", 0, 0, 0], ["Cu", "2g", 0, 0.5, 0.6254], ["Ga", "1b", 0.5, 0.5, 0], ["Al", "1c", 0.5, 0.5, 0.5], ["Al", "1d", 0, 0, 0.5], ["Al", "2g", 0, 0.5, 0.8636]]}}, "values": {"formation_energy_eV_per_atom": -0.48, "energy_above_hull_meV_per_atom": 45, "cohesive_energy_eV_per_atom": 4.16, "band_gap_eV": 0.0, "states_at_fermi_level_per_eV_per_atom": 0.42, "unenhanced_sommerfeld_coefficient_mJ_per_K2_per_mol_of_atoms": 0.98, "density_g_per_cm3": 5.64, "volume_Å3_per_atom": 19.02, "magnetic_order": "none", "dimensions_of_bonding": 3, "is_polar": false, "nearest_neighbours_Å": {"Cu–Al": 2.46, "Ga–Al": 2.57, "La–Al": 3.25}, "neighbours": {"La": "8 Al (4 at 3.25 and 4 at 3.36 Å), 6 Cu (4 at 3.28 and 2 at 3.37 Å) and 2 Ga at 3.37 Å", "Cu1": "4 Al at 2.57 Å, 4 Ga at 3.03 Å and 4 La at 3.37 Å [distorted cuboctahedron]", "Cu2": "5 Al (1 at 2.46 and 4 at 2.51 Å) and 4 La at 3.28 Å", "Ga": "4 Al at 2.57 Å, 4 Cu at 3.03 Å and 4 La at 3.37 Å [distorted cuboctahedron]", "Al1 and Al2": "4 Cu at 2.51 Å, 4 Al at 3.03 Å and 4 La at 3.36 Å", "Al3": "3 Cu (1 at 2.46 and 2 at 2.57 Å), 2 Ga at 2.57 Å and 4 La at 3.25 Å"}, "lowest_mixture_of_other_formulas": [{"formula": "La2Cu5Al5", "space_group": "Pmmm", "share_of_atoms": 0.4, "formation_energy_eV_per_atom": -0.451, "structure_is_from": "Alexandria"}, {"formula": "LaCu2Al3", "space_group": "P6/mmm", "share_of_atoms": 0.4, "formation_energy_eV_per_atom": -0.484, "structure_is_by_analogy": true}, {"formula": "LaGa2", "space_group": "P6/mmm", "share_of_atoms": 0.1, "formation_energy_eV_per_atom": -0.819, "structure_is_from": "the Materials Project"}, {"formula": "LaGaAl", "space_group": "P-6m2", "share_of_atoms": 0.1, "formation_energy_eV_per_atom": -0.691, "structure_is_by_analogy": true}], "energy_above_that_mixture_meV_per_atom": 45}, "notes_on_the_results": {"notes": ["No lower state came from starting with parallel or opposed spins."]}, "run_times": {"relaxation_and_ground_state": ["The learned potential PET-MAD, first guess at the structure, which DFT may not use (10 atoms): 11 s on 4 vCPUs (AMD EPYC).", "r²SCAN single point, 8 runs (10 atoms): from 10 s (196 k-points, light settings) to 44 s (192 k-points, spin-polarised, light settings) on 4 vCPUs (AMD EPYC), summing to 3.3 min.", "r²SCAN single point, 4 runs (20 atoms, spin-polarised, light settings): from 16 s (98 k-points) to 29 s (96 k-points) on 16 vCPUs, summing to 86 s.", "r²SCAN relaxation (10 atoms, 196 k-points, 5 steps): 28 s on 4 vCPUs (AMD EPYC).", "r²SCAN relaxation (10 atoms, 486 k-points, 4 steps): 14 s on 16 vCPUs (AMD EPYC).", "r²SCAN single point with band energies (10 atoms, 256 k-points, bands at 126 k-points): 13 s on 16 vCPUs (AMD EPYC).", "Together these used 46 vCPU-minutes."]}}